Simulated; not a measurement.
{"material": "CuAu(101) on TaN-ended TaN(10−11) (tungsten carbide structure)", "family": "metal films on conducting carbides and nitrides", "design": {"metal": "CuAu(101)", "substrate": "theta-TaN(10-11):TaN"}, "interface": "CuAu(101) on TaN-ended TaN(10−11) (tungsten carbide structure)", "metal_structure": "L1₀", "model": "A clean film on a clean face, at 0 K. It is strained to a common cell with at least six of its atoms to a layer, and never to a smaller one or a multiple of that, even where the two lattices match, so it usually meets the face at many different sites. The work of adhesion is the work to part them, or twice the metal's surface energy if that is less. The contact angle follows from it by the Young–Dupré equation.", "method": "r²SCAN+rVV10 with PAW at 450 eV, in the DFT code. The learned potential PET-MAD searched for the face's reconstruction and the film's placing, and DFT relaxed the lowest that it found, with the ceramic's lower half held and the film's outer layers rigid. There is no dipole correction. Each material's crystal and surface energy, and an insulator's band edges, were calculated once beforehand, and aren't among this design's timed runs.", "check_against_measurements": {"summary": "The work of adhesion was compared with published wetting, mostly read at second hand (Samsonov 1980, Xiao 1996, Nicholas 1998, Frage 2002, and others). Nearly all is of liquid drops, whose works were divided by 0.78, the median ratio of the liquids' measured tensions to the calculated surface energies. Only six pairs on these crystals were scored, too few for a verdict. Changes between Ag, Cu, Co and Ni on TiN were 0.89 J/m² off, against 1.68 for predicting none. The one change of substrate was 2.7 J/m² off, against a single doubtful angle for Co on ZrN, so the least change is supported only for a change of metal. On TiN and TiC, Ag, Cu, Co and Sn came out 0.5 to 1.2 J/m² too high. Pairs that reacted in the laboratory or were disputed were left out, though some are allowed here, such as Co on TiC. The angle was not scored, and the height is unchecked. Those six are all on the rock salt structure. Two that were found later, Cu on Mo₂C and Ag on Ti₂SnC, were missed by 0.1 and 0.2 J/m². The second was calculated to wet fully, so its value is just twice silver's surface energy. The other structures are unchecked, as are films of Sb, Bi and compounds.", "properties": {"work of adhesion": {"bar": "missed, with an error in a change of 1.30 J/m² where at most 0.45 was allowed, on 4 independent changes where 8 were needed", "least_change_taken_as_resolved": "1.5 J/m²"}}}, "warnings": ["This face's ending names its highest atoms, or an ionic crystal's highest cation, which needn't make up its whole outer plane.", "The film is perfectly ordered, and none of its elements is let gather at a face. Its contact angle is only formal."], "work_of_adhesion_J_per_m2": 2.45, "work_to_part_J_per_m2": 2.45, "work_to_part_before_sides_relax_J_per_m2": 2.9, "work_to_part_by_PET_MAD_J_per_m2": 1.84, "given_back_as_sides_relax_J_per_m2": {"film": 0.28, "ceramic": 0.18}, "contact_angle_degrees": 42, "metal_surface_energy_J_per_m2": 1.41, "ceramic_surface_energy_mean_of_both_faces_J_per_m2": 3.71, "first_layer_above_highest_ceramic_atom_angstrom": 2.22, "first_layer_to_nearest_ceramic_atom": {"Au–N": {"least_angstrom": 2.48, "mean_angstrom": 2.83, "film_atoms": 6, "film_atoms_near_the_least": 3, "near_means_within_angstrom": 0.35}, "Au–Ta": {"least_angstrom": 2.71, "mean_angstrom": 2.93, "film_atoms": 6, "film_atoms_near_the_least": 5, "near_means_within_angstrom": 0.35}, "Cu–N": {"least_angstrom": 1.97, "mean_angstrom": 2.43, "film_atoms": 6, "film_atoms_near_the_least": 4, "near_means_within_angstrom": 0.35}, "Cu–Ta": {"least_angstrom": 2.61, "mean_angstrom": 2.73, "film_atoms": 6, "film_atoms_near_the_least": 6, "near_means_within_angstrom": 0.35}}, "in_the_top_angstrom_of_a_cell_of_the_bare_face": "1 N and 1 Ta", "area_angstrom2": 78.7, "film_principal_strains": [0.0447, -0.027], "angle_as_laid_between_film_shortest_in_plane_bond_and_face_shortest_repeat_degrees": 13.4, "k_mesh": [5, 2, 1], "crystals": ["TaN is indexed in P-6m2, with a = 2.930 Å, c = 2.880 Å, as DFT relaxed it. It started from the Crystallography Open Database's entry 1538016, which PET-MAD relaxed first.", "CuAu is indexed in P4/mmm, with a = 2.845 Å, c = 3.533 Å, as DFT relaxed it. It started from the Crystallography Open Database's entry 9004223, which PET-MAD relaxed first."], "structure_relaxed_by_PET_MAD": {"cell_angstrom": [[5.153, -2.737, 0.0], [8.146, 10.949, 0.0], [0.0, 0.0, 27.792]], "elements": ["N", "N", "N", "N", "N", "N", "N", "Ta", "Ta", "Ta", "Ta", "Ta", "Ta", "Ta", "N", "N", "N", "N", "N", "N", "N", "Ta", "Ta", "Ta", "Ta", "Ta", "Ta", "Ta", "N", "N", "N", "N", "N", "N", "N", "Ta", "Ta", "Ta", "Ta", "Ta", "Ta", "Ta", "N", "N", "N", "N", "N", "N", "N", "Ta", "Ta", "Ta", "Ta", "Ta", "Ta", "Ta", "N", "N", "N", "N", "N", "N", "N", "Ta", "Ta", "Ta", "Ta", "Ta", "Ta", "Ta", "Cu", "Cu", "Cu", "Cu", "Cu", "Cu", "Au", "Au", "Au", "Au", "Au", "Au", "Cu", "Cu", "Cu", "Cu", "Cu", "Cu", "Au", "Au", "Au", "Au", "Au", "Au", "Cu", "Cu", "Cu", "Cu", "Cu", "Cu", "Au", "Au", "Au", "Au", "Au", "Au", "Cu", "Cu", "Cu", "Cu", "Cu", "Cu", "Au", "Au", "Au", "Au", "Au", "Au"], "positions_angstrom": [[7.14, 5.849, 13.243], [4.058, 3.132, 13.228], [8.157, 3.146, 13.305], [0.978, 0.404, 13.26], [5.113, 0.36, 13.286], [11.281, 5.866, 13.284], [10.166, 8.562, 13.312], [9.286, 6.644, 13.15], [6.184, 3.946, 13.16], [5.208, 6.679, 13.185], [3.162, 1.231, 13.155], [7.254, 1.224, 13.145], [8.257, 9.407, 13.135], [4.158, -1.549, 13.14], [8.247, 7.843, 11.52], [5.176, 5.115, 11.533], [9.3, 5.107, 11.534], [2.104, 2.386, 11.516], [6.216, 2.381, 11.526], [12.348, 7.847, 11.517], [3.154, -0.36, 11.53], [7.238, 5.896, 11.179], [4.167, 3.166, 11.172], [8.279, 3.171, 11.209], [1.107, 0.428, 11.183], [5.216, 0.424, 11.191], [11.351, 5.896, 11.19], [10.289, 8.625, 11.192], [6.224, 7.078, 9.588], [8.312, 1.613, 9.59], [7.27, 4.34, 9.593], [5.248, -1.131, 9.59], [4.203, 1.603, 9.586], [10.332, 7.079, 9.591], [9.289, 9.814, 9.59], [8.287, 7.867, 9.279], [5.224, 5.13, 9.279], [9.332, 5.13, 9.279], [2.16, 2.392, 9.279], [6.268, 2.392, 9.279], [12.395, 7.867, 9.279], [3.204, -0.345, 9.279], [8.338, 6.318, 7.664], [5.274, 3.58, 7.664], [9.383, 3.58, 7.664], [2.211, 0.843, 7.664], [6.319, 0.843, 7.664], [7.293, 9.055, 7.664], [11.402, 9.055, 7.664], [6.273, 7.097, 7.373], [8.363, 1.623, 7.373], [7.318, 4.36, 7.373], [5.299, -1.114, 7.373], [4.254, 1.623, 7.373], [10.382, 7.097, 7.373], [9.337, 9.835, 7.373], [6.359, 5.562, 5.837], [3.295, 2.825, 5.837], [7.404, 2.825, 5.837], [0.232, 0.087, 5.837], [4.34, 0.087, 5.837], [10.467, 5.562, 5.837], [9.423, 8.299, 5.837], [8.358, 6.325, 5.5], [5.294, 3.588, 5.5], [9.403, 3.588, 5.5], [2.231, 0.85, 5.5], [6.339, 0.85, 5.5], [7.313, 9.062, 5.5], [11.422, 9.062, 5.5], [14.748, 5.227, 15.504], [12.064, 6.542, 15.451], [14.261, 10.328, 14.844], [16.145, 14.339, 15.327], [16.614, 9.078, 15.75], [18.488, 13.215, 15.543], [9.841, 5.186, 15.691], [12.496, 3.808, 15.654], [14.348, 7.822, 15.803], [16.26, 11.691, 15.799], [11.906, 9.263, 15.814], [18.941, 10.506, 15.569], [13.846, 3.134, 17.921], [11.283, 4.479, 17.882], [13.146, 8.547, 17.993], [15.031, 12.717, 17.878], [15.732, 7.211, 17.951], [17.677, 11.263, 17.91], [10.912, 7.225, 17.786], [13.487, 5.854, 17.796], [15.365, 9.958, 17.878], [17.252, 14.05, 17.775], [18.025, 8.585, 17.845], [19.856, 12.689, 17.756], [15.01, 5.513, 20.076], [12.433, 6.882, 20.076], [14.29, 10.988, 20.076], [16.146, 15.093, 20.076], [16.866, 9.619, 20.076], [18.723, 13.725, 20.076], [10.217, 5.513, 20.076], [12.793, 4.144, 20.076], [14.65, 8.25, 20.076], [16.506, 12.356, 20.076], [12.073, 9.619, 20.076], [19.083, 10.988, 20.076], [14.279, 3.898, 22.292], [11.703, 5.266, 22.292], [13.559, 9.372, 22.292], [15.416, 13.478, 22.292], [16.136, 8.004, 22.292], [17.992, 12.109, 22.292], [11.343, 8.003, 22.292], [13.919, 6.635, 22.292], [15.776, 10.741, 22.292], [17.632, 14.846, 22.292], [18.352, 9.372, 22.292], [20.209, 13.478, 22.292]]}, "structure_relaxed_by_DFT": {"cell_angstrom": [[5.153, -2.737, 0.0], [8.146, 10.949, 0.0], [0.0, 0.0, 27.792]], "elements": ["N", "N", "N", "N", "N", "N", "N", "Ta", "Ta", "Ta", "Ta", "Ta", "Ta", "Ta", "N", "N", "N", "N", "N", "N", "N", "Ta", "Ta", "Ta", "Ta", "Ta", "Ta", "Ta", "N", "N", "N", "N", "N", "N", "N", "Ta", "Ta", "Ta", "Ta", "Ta", "Ta", "Ta", "N", "N", "N", "N", "N", "N", "N", "Ta", "Ta", "Ta", "Ta", "Ta", "Ta", "Ta", "N", "N", "N", "N", "N", "N", "N", "Ta", "Ta", "Ta", "Ta", "Ta", "Ta", "Ta", "Cu", "Cu", "Cu", "Cu", "Cu", "Cu", "Au", "Au", "Au", "Au", "Au", "Au", "Cu", "Cu", "Cu", "Cu", "Cu", "Cu", "Au", "Au", "Au", "Au", "Au", "Au", "Cu", "Cu", "Cu", "Cu", "Cu", "Cu", "Au", "Au", "Au", "Au", "Au", "Au", "Cu", "Cu", "Cu", "Cu", "Cu", "Cu", "Au", "Au", "Au", "Au", "Au", "Au"], "positions_angstrom": [[7.113, 5.829, 13.256], [4.012, 3.116, 13.207], [8.098, 3.124, 13.285], [0.978, 0.371, 13.226], [5.069, 0.338, 13.276], [11.266, 5.861, 13.275], [10.15, 8.534, 13.303], [9.314, 6.632, 13.134], [6.175, 3.964, 13.137], [5.228, 6.673, 13.171], [3.175, 1.24, 13.135], [7.258, 1.226, 13.133], [8.305, 9.432, 13.101], [4.182, -1.56, 13.124], [8.252, 7.839, 11.514], [5.167, 5.118, 11.518], [9.295, 5.108, 11.529], [2.101, 2.382, 11.508], [6.208, 2.372, 11.511], [12.357, 7.843, 11.51], [3.162, -0.369, 11.528], [7.236, 5.894, 11.182], [4.153, 3.164, 11.168], [8.27, 3.168, 11.202], [1.109, 0.424, 11.169], [5.208, 0.419, 11.184], [11.354, 5.891, 11.188], [10.297, 8.616, 11.184], [6.229, 7.079, 9.59], [8.312, 1.614, 9.59], [7.274, 4.342, 9.593], [5.251, -1.129, 9.588], [4.207, 1.604, 9.587], [10.34, 7.078, 9.589], [9.295, 9.813, 9.588], [8.287, 7.867, 9.279], [5.224, 5.13, 9.279], [9.332, 5.13, 9.279], [2.16, 2.392, 9.279], [6.268, 2.392, 9.279], [12.395, 7.867, 9.279], [3.204, -0.345, 9.279], [8.338, 6.318, 7.664], [5.274, 3.58, 7.664], [9.383, 3.58, 7.664], [2.211, 0.843, 7.664], [6.319, 0.843, 7.664], [7.293, 9.055, 7.664], [11.402, 9.055, 7.664], [6.273, 7.097, 7.373], [8.363, 1.623, 7.373], [7.318, 4.36, 7.373], [5.299, -1.114, 7.373], [4.254, 1.623, 7.373], [10.382, 7.097, 7.373], [9.337, 9.835, 7.373], [6.359, 5.562, 5.837], [3.295, 2.825, 5.837], [7.404, 2.825, 5.837], [0.232, 0.087, 5.837], [4.34, 0.087, 5.837], [10.467, 5.562, 5.837], [9.423, 8.299, 5.837], [8.358, 6.325, 5.5], [5.294, 3.588, 5.5], [9.403, 3.588, 5.5], [2.231, 0.85, 5.5], [6.339, 0.85, 5.5], [7.313, 9.062, 5.5], [11.422, 9.062, 5.5], [14.686, 5.314, 15.397], [11.933, 6.529, 15.227], [14.14, 10.474, 14.952], [16.218, 14.24, 15.249], [16.576, 9.064, 15.713], [18.491, 13.231, 15.498], [9.789, 5.141, 15.684], [12.51, 3.814, 15.617], [14.261, 7.86, 15.774], [16.25, 11.642, 15.801], [11.849, 9.261, 15.791], [18.972, 10.553, 15.574], [13.79, 3.057, 17.9], [11.234, 4.384, 17.84], [13.06, 8.474, 17.964], [14.98, 12.637, 17.876], [15.649, 7.133, 17.908], [17.632, 11.175, 17.887], [10.838, 7.162, 17.655], [13.406, 5.805, 17.69], [15.291, 9.898, 17.806], [17.195, 13.982, 17.72], [17.968, 8.53, 17.776], [19.813, 12.628, 17.664], [15.007, 5.55, 19.992], [12.43, 6.919, 19.992], [14.287, 11.024, 19.992], [16.143, 15.13, 19.992], [16.863, 9.656, 19.992], [18.72, 13.762, 19.992], [10.214, 5.55, 19.992], [12.79, 4.181, 19.992], [14.647, 8.287, 19.992], [16.503, 12.393, 19.992], [12.07, 9.656, 19.992], [19.08, 11.024, 19.992], [14.276, 3.935, 22.208], [11.7, 5.303, 22.208], [13.556, 9.409, 22.208], [15.413, 13.515, 22.208], [16.133, 8.04, 22.208], [17.989, 12.146, 22.208], [11.34, 8.04, 22.208], [13.916, 6.672, 22.208], [15.773, 10.778, 22.208], [17.629, 14.884, 22.208], [18.349, 9.409, 22.208], [20.206, 13.515, 22.208]]}, "run_times": ["search of a film's placings with PET-MAD (118 atoms): 87 s on 16 vCPUs (Intel Xeon).", "r²SCAN+rVV10 relaxation of a slab, 5 runs (48 to 118 atoms): 48 to 767 s each on 16 vCPUs (AMD EPYC, Intel Xeon)."]}